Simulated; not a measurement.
{"formula": "YOF", "space_group": "R-3m", "property": "point defect", "of": {"defect": "interstitial Y"}, "method": {"name": "r²SCAN supercell at one k-point, searched from several starting structures in PBEsol, relaxed in VASP, given its energies by single points in our DFT code, corrected for its size, and set against HSE06's band edges, with VASP's changes of energy in a larger supercell of 132 atoms", "program": "VASP 6.6.1 for the supercells' structures, with our DFT code for their energies, our DFT code for the band edges and the permittivity, our DFT code for the search for higher spins, and pydefect 0.10.1 for the correction", "known_error": "This sort of defect wasn't checked systematically, but donors' levels deeper than 0.1 eV were 0.4 eV from measured ones on average, and anion vacancies' 0.6 eV; formation energies were 0.5 eV off for Schottky and Frenkel pairs, nearly all in halides, and a like calculation of neutral oxygen vacancies was 0.8 eV off; those tests had no larger supercell. All those tests but the oxygen vacancies' had VASP's energies for the supercells, and not our DFT code's. For those energies the cells weren't relaxed again in our DFT code, which would usually change the energies only slightly. A capture's relaxation and emission peak are more sensitive to that."}, "notes": ["Charges from +3 to −1 were calculated, in a supercell of 66 atoms whose images lie 10.0 Å apart. There, at one mean-value k-point, away from Γ, VASP relaxed nine defect structures with PBEsol, and then, with r²SCAN, the best at each charge that the defect held. A relaxation stops, often at its first step in the second functional, once it is predicted to gain under 4 meV more in the first or 8 meV in the second, and that gain is counted. One that runs out of steps may have up to 50 meV left. The size correction (after Kumagai and Oba) uses a static permittivity of 11.7 to 12.5 by axis.", "The remaining notes are on the crystal's structure and ground state.", "The gap in r²SCAN is typically 20 to 30% too narrow, by our tests."], "values": {"host_band_gap_eV": 6.64, "stable_charges": [3, 2, 1, 0, -1], "transition_levels": [{"charges": "+3/+2", "above_valence_band_eV": 4.21, "below_conduction_band_eV": 2.43}, {"charges": "+2/+1", "above_valence_band_eV": 4.61, "below_conduction_band_eV": 2.04}, {"charges": "+1/0", "above_valence_band_eV": 5.68, "below_conduction_band_eV": 0.96}, {"charges": "0/-1", "above_valence_band_eV": 5.94, "below_conduction_band_eV": 0.7}], "formation_energy_with_fermi_level_at_valence_band_top_eV": {"+3": -9.0, "+2": -4.79, "+1": -0.18, "0": 5.5, "-1": 11.44}, "formation_energy_with_fermi_level_in_mid_gap_eV": 0.96, "growth_for_these_energies": {"favours_the_defect": "most", "chemical_potentials_from_elements_at_0_K_eV": {"Y": 0.0}, "in_equilibrium_with": ["elemental Y"]}, "opposite_growth": {"chemical_potentials_from_elements_at_0_K_eV": {"Y": -8.26}, "in_equilibrium_with": ["O₂ gas at 1000 K and 1 bar", "solid Y₃O₂F₅ (structure by analogy)"], "adds_to_formation_energy_eV": 8.26}, "unpaired_electrons": {"+3": 0, "+2": 1, "+1": 2, "0": 1, "-1": 0}, "capture_of_a_carrier": {"charge_before": 2, "captures": "hole", "zero_phonon_line_eV": 4.21, "relaxation_energy_eV": 0.97, "mean_phonon_energy_meV": 60, "huang_rhys_factor": 16.2, "classical_barrier_to_nonradiative_capture_eV": 2.71, "emission_peak_if_radiative_eV": 3.24, "emission_width_at_300_K_eV": 0.63}}, "structure": {"cell": {"a": 3.797, "c": 18.905}, "sites": [["Y", "6c", 0, 0, 0.2415], ["O", "6c", 0, 0, 0.1213], ["F", "6c", 0, 0, 0.3696]], "relaxed_in": "r²SCAN", "starting_structure": "a measured one from the Crystallography Open Database"}, "ground_state": {"method": "r²SCAN", "program": "our DFT code", "energy_above_hull_meV_per_atom": 0, "magnetic_order": "none"}, "notes_on_the_results": {"notes": ["Aligned by the mean electrostatic potential, HSE06's valence-band top lies 0.75 eV below r²SCAN's, and its conduction-band bottom 0.39 eV above r²SCAN's, whose gap is 5.50 eV with the supercell's settings. Unless it is said below, a deep level stays put while those edges move, so its depth changes by that edge's shift.", "The formation energies and levels are from single points in our DFT code with r²SCAN, at the same k-point, on the structures that VASP relaxed: the perfect cell's and the defect's at charges of +3, +2, +1, 0 and −1. The elements' energies are our DFT code's too, as the chemical potentials are. The structures, the spins, the orbitals that decide which states count, the changes in the larger supercell and the relaxation that follows a capture are VASP's. So are r²SCAN's own gap and band edges above, and the energy by which the perfect crystal traps a carrier, which therefore compares only roughly with the energies here.", "With r²SCAN, VASP also relaxed the states that are stable or nearly so in a larger supercell, of 132 atoms whose images lie 12.8 Å apart, and corrected them likewise. That changed their energies by −0.16 eV at +3, −0.17 eV at +2, −0.12 eV at +1, +0.06 eV at 0 and +0.12 eV at −1. The results include those changes, while the structures, the relaxation that follows a capture and any other state's energy are the first cell's. Counting from the valence-band top, the first cell alone gave (+3/+2) at 4.23 eV; (+2/+1) at 4.56 eV; (+1/0) at 5.50 eV; (0/−1) at 5.88 eV. A still larger cell might move (+1/0) and the formation energy by up to as much again, either way.", "At a charge of +3, it has 2 O at 2.20 Å and 6 F at 2.24 Å. At a charge of +2, with one unpaired electron and 52% of the atoms' spin on one Y, it has 2 O at 2.26 Å and 6 F at 2.28 Å. At a charge of +1, with two unpaired electrons and 48% of the atoms' spin on one Y, it has 2 O at 2.30 Å and 6 F at 2.31 Å. At a charge of 0, with one unpaired electron and 48% of the atoms' spin on one Y, it has 2 O at 2.31 Å and 6 F at 2.32 Å. At a charge of −1, it has 2 O at 2.31 Å and 6 F at 2.33 Å.", "Where a closed shell's last filled and first empty orbitals lay close in energy and were at least partly localised, our DFT code relaxed it in r²SCAN both without spin and as a triplet, in the first supercell. For the charge of +1, where they lay 0.03 eV apart, the triplet was then relaxed in VASP too, and there it lies 0.54 eV lower than the closed shell, and so takes its place. The spins' order may differ in the larger supercell, where they weren't compared. No state with opposed spins and no net moment was sought.", "At a charge of +2 the defect can capture a hole from the valence-band top, which frees 4.21 eV. The atoms then move, by 1.5 amu^½ Å in mass-weighted distance, and give 0.97 eV to phonons, so the emission peaks at 3.24 eV. Of that relaxation, 0.51 eV is the correction for the cell's size, mostly for the ions' polarisation beyond it. The motion and its forces are only those within the cell. By the forces that set off that motion, the phonons' mean energy is 60 meV, and so the Huang–Rhys factor is 16. That makes the band 0.57 eV wide at half its height in the cold, and 0.63 eV at 300 K. The two states' parabolas cross 2.7 eV up, which is the classical barrier to capture without light. Any error in HSE06's gap passes into these energies. Stiff modes rule the phonons' mean energy, so the Huang–Rhys factor is a lower bound. The hole is taken from its band's edge, though by this method it first traps itself in this crystal, by 0.97 eV, which would lower the zero-phonon line by as much. In our tests in GaN, this method's emission peaks were 0.15 to 0.9 eV too low.", "F₂ and O₂ are taken as no richer than at 1000 K and 1 bar, and all else is at 0 K. With the Fermi level less than 3.00 eV above the valence-band top its energy is below zero, so it would form until it had pushed the Fermi level back.", "The size correction reaches 2.0 eV in the first supercell, so the energy at a charge of +3 is less sure. By this method, the last electron at a charge of −1 is bound hardly more deeply, if at all, than one that traps itself in the perfect crystal, which gains perhaps 0.66 eV with its self-interaction avoided. So it may belong or pass to the host, and that charge may not be stable. Each charge's spin was chosen in PBEsol, unless a triplet was run as above, and at a k-point that splits degenerate levels, so a higher one may be the true one. Only its likeliest places were calculated, so a lower one may have been missed. Only the nearest neighbours are listed, so longer bonds may be left out. Where Y has a partly filled d shell, its levels are less sure, since r²SCAN misplaces such a shell. HSE06 often makes so wide a gap too narrow, by a few tenths of an eV or, in the widest, by over 2 eV, so levels may lie further from one edge or both than is given, and one just inside the true gap may be missed. The edges' error also passes into the formation energies of charged states, and of those with a shallow or localised carrier."]}, "run_times": {"this_property": ["Our DFT code, r²SCAN single point, 7 runs: from 3 s (6 atoms, 108 k-points) to 78 s (67 atoms, 1 k-point, spin-polarised) on 4 vCPUs, summing to 4.8 min.", "Our DFT code, HSE06 single point with band energies (6 atoms, 64 k-points, bands at 4 k-points): 24 s on 16 vCPUs (Intel Xeon).", "Our DFT code, r²SCAN single point with band energies (6 atoms, 256 k-points, bands at 4 k-points): 3 s on 4 vCPUs (AMD EPYC).", "Our DFT code, r²SCAN DFPT Γ-point phonons, permittivity and Born charges with their ground state (6 atoms, 108 k-points, 108-point k-mesh for the density and further k-points of its own for the field's response): 9 s on 4 vCPUs (AMD EPYC).", "pydefect, finite-size charge corrections, 20 runs: 2 to 4 s each on 4 vCPUs (AMD EPYC), summing to 46 s.", "Our DFT code, r²SCAN relaxation of a supercell's atoms, to compare its spins, 2 runs (67 atoms, 1 k-point): 83 s (3 steps) and 3.2 min (spin-polarised, 4 steps) on 4 vCPUs (Intel Xeon).", "Its runs, timed or not, include those on the perfect crystal, and any on an element, but not those behind its hull of competing phases."]}}